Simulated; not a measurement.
{"formula": "PuSn3", "space_group": "Pm-3m", "property": "orbital make-up of the electronic states", "method": {"name": "r²SCAN, with Löwdin's projections of the states", "program": "our DFT code", "known_error": "In our tests on 61 crystals, our DFT code and VASP agreed within 0.05 eV on a centre and 1 point on a share nine times in ten, but another choice of orbitals often changes a share by 10 to 60% of itself, and typically moves a centre by 0.1 eV, or by 0.3 for an early metal's d and 0.7 for a metal's p."}, "notes": ["Our DFT code projects the states on free atoms' orbitals, made orthogonal by Löwdin's method, and our own script averages over energy, so counts and shares are approximate.", "A shell's centre is the mean energy of the middle 80% of its filled states, over all its element's atoms, and its marks are the means around their 10% and 90% points. Its count includes its share of the bonds, so a formally empty shell has one too.", "Energies are from the Fermi level, and states are counted down to −12 eV, or −17 for Pu 6d, Sn 5s and Sn 5p. A shell may have gaps between its marks, so its centre is a mean and needn't be a level. Weight in a distant band can pull a mark far out, and the centre too.", "In reality the 5f states of Pu are much changed by spin–orbit coupling and by correlation, which are left out, so their figures are only a rough guide.", "Densities of states are of both spins, and are converged to about 5%, except beside narrow peaks and in dips. Those at the Fermi level are averaged over about 0.1 eV, so beside a steep edge they take in its tail.", "The rest of the states lies in shells that aren't named, such as most elements' outer s, or in no orbital, as between the atoms. Most metals' empty p shells aren't projected on, so their neighbours' counts and shares take in part of that weight.", "The d shell of Pu is wide enough to take in part of the neighbours' states, so its weight in the filled states and at the Fermi level can be too high.", "These states are calculated without spin–orbit coupling, which would split Sn 5p.", "The remaining notes are on the crystal's structure and ground state.", "A partly filled 5f shell has several states in r²SCAN, and a calculation can end in one that is up to 0.1 eV per atom above the lowest, with another gap and another ranking of the magnetic orders. In our tests, r²SCAN's volumes for metals with moments on plutonium ran from 6% too small to 10% too large.", "The ground state's moments on plutonium are the spins alone, without the orbital moments that spin–orbit coupling brings. The real moments on plutonium, and their order, may be quite different, and in many such metals they vanish.", "DFT can miss strong correlation in the 5f bands of plutonium, so the real states at the Fermi level may be quite different.", "r²SCAN can give a metal moments that are too large, or that the real one lacks, and can choose the wrong order."], "caution": "The crystal's structure or ground state is in some doubt; see the notes after the results.", "structure": {"cell": {"a": 4.672}, "sites": [["Pu", "1a", 0, 0, 0], ["Sn", "3c", 0, 0.5, 0.5]], "relaxed_in": "r²SCAN", "starting_structure": "a measured one from the Crystallography Open Database"}, "values": {"filled_shells": {"Pu 6d": {"electrons_per_atom": 2.6, "centre_eV": -3.67, "lower_mark_eV": -8.3, "upper_mark_eV": -0.8}, "Pu 5f": {"electrons_per_atom": 5.6, "centre_eV": -0.83, "lower_mark_eV": -1.5, "upper_mark_eV": -0.2}, "Sn 5s": {"electrons_per_atom": 1.4, "centre_eV": -7.14, "lower_mark_eV": -9.9, "upper_mark_eV": -2.7}, "Sn 5p": {"electrons_per_atom": 2.3, "centre_eV": -3.01, "lower_mark_eV": -7.7, "upper_mark_eV": -0.7}}, "states_at_the_fermi_level_per_eV_per_atom": 0.93, "mean_states_per_eV_per_atom_in_ranges_from_the_fermi_level": {"−1.5 to 0 eV": 1.27, "−0.3 to 0 eV": 0.93, "0 to 0.3 eV": 0.73, "0 to 1.5 eV": 0.71}, "shares_at_the_fermi_level_percent": {"Pu 5f": 63, "Sn 5p": 23, "Pu 6d": 9, "Sn 5s": 4, "the rest": 2}, "states_at_the_fermi_level_per_eV_per_atom_of_its_element": {"Pu 6d": 0.32, "Pu 5f": 2.32, "Sn 5s": 0.056, "Sn 5p": 0.28}}, "ground_state": {"method": "r²SCAN", "program": "our DFT code", "energy_above_hull_meV_per_atom": 0, "magnetic_order": "antiferromagnetic"}, "notes_on_the_results": {"notes": ["Within 1.5 eV of the Fermi level the density of states, per eV and atom and averaged over about 0.1 eV, is highest (2.11) at −0.80 eV. It stays above half of that from −1.33 to −0.58 eV. Within 1.5 eV of the Fermi level it is lowest (0.56) at +0.80 eV.", "The remaining notes are on the crystal's structure and ground state.", "In its magnetic order, a distortion strains the crystal by up to 1.0%, which is averaged out in the structure that is given."]}, "run_times": {"this_property": ["Our DFT code, r²SCAN single point with density of states (8 atoms, 288 k-points, 1,400-point k-mesh for the density of states, spin-polarised): 30 s on 16 vCPUs (AMD EPYC)."]}}